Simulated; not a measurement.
{"formula": "CaZnSi2O6", "space_group": "C2/c", "property": "surface energy and band edges", "of": {"face": "(1 1 -1)", "termination": "CaO, with SiO at 0.45 Å beneath it as cut"}, "method": {"name": "r²SCAN on a slab, with HSE06 for the band edges that are marked so", "program": "dft", "known_error": "In our tests on ten faces, ionisation energies were on average 0.4 eV off in HSE06 and 0.8 in r²SCAN, and up to 1.1 and 1.7 too low (MgO), and seven faces' affinities 0.3 and 0.4 eV off on average, and up to 0.9 and 1.2; the surface energy is untested."}, "notes": ["The band edges are the crystal's own, and leave out the face's states in the gap.", "The cut breaks 11.9 Ca–O (2.33 to 2.74 Å), 4.0 Si–O (1.69 Å) and 4.0 Zn–O (2.16 Å) bonds per nm², for the two new faces together.", "The slab is bare and stoichiometric. A learned potential (PET-OMat) chose its cut and starting positions, from which r²SCAN relaxed it, with its middle held. A reconstruction may have been missed.", "The remaining notes are on the crystal's structure and ground state.", "The gap in r²SCAN is typically 20 to 30% too narrow, by our tests."], "caution": "Some of these results are doubtful; see the notes after them.", "values": {"surface_energy_J_per_m2": 1.12, "ionisation_energy_eV": 6.26, "electron_affinity_eV": 1.28, "ionisation_energy_hse06_eV": 7.13, "electron_affinity_hse06_eV": 0.95, "gap_at_face_eV": 4.42, "filled_surface_states_above_valence_top_eV": 0.37, "empty_surface_states_below_conduction_bottom_eV": 0.19, "tensile_surface_stress_averaged_over_directions_N_per_m": -0.6, "outer_atoms_move_out_from_slab_middle_A": {"O": -0.06, "Ca": -0.22}}, "structure": {"cell": {"a": 9.815, "b": 8.95, "c": 5.256, "beta": 105.93}, "sites": [["Ca", "4e", 0, 0.2009, 0.25], ["Zn", "4e", 0, 0.5943, 0.25], ["Si", "8f", 0.2136, 0.0927, 0.7699], ["O", "8f", 0.1164, 0.4111, 0.1439], ["O", "8f", 0.1396, 0.2492, 0.6775], ["O", "8f", 0.1499, 0.0186, 0.005]], "relaxed_in": "r²SCAN", "starting_structure": "a measured one from the Crystallography Open Database", "slab": {"atoms": 100, "thickness_A": 22.1, "surface_cell": {"a": 6.64, "b": 7.59, "gamma": 93.4}}}, "ground_state": {"method": "r²SCAN", "program": "dft", "energy_above_hull_meV_per_atom": 10, "magnetic_order": "none"}, "notes_on_the_results": {"notes": ["Relaxing forms new Si–O bonds of 1.73 Å in place of severed ones.", "It moves Si atoms by up to 1.1 Å, so the values are of a face that has rearranged, and may no longer end as it was cut.", "The lowest of the face's empty states lies only 1.47 eV under the vacuum level, and so may reach well outside the face.", "Another cut of this face gives 1.11 J/m²."]}, "run_times": {"this_property": ["The learned potential PET-OMat, first guess at the structure, which DFT may not use (20 atoms): 15 s on 4 vCPUs (AMD EPYC).", "The learned potential PET-OMat, screening and relaxations of candidate slabs, 4 runs: from 5.1 min (at most 128 atoms, 1 face) to 17 min (at most 128 atoms, 14 faces) on 16 vCPUs (AMD EPYC), summing to 34 min.", "r²SCAN relaxation in a fixed cell, 10 runs (cell with vacuum): from 18 s (40 atoms, 12 k-points, 6 steps) to 64 s (100 atoms, 9 k-points, 8 steps) on 16 vCPUs, summing to 6.3 min.", "r²SCAN single point, 13 runs (cell with vacuum): from 10 s (60 atoms, 6 k-points) to 2.1 min (100 atoms, 12 k-points) on 16 vCPUs, summing to 7.0 min.", "r²SCAN single point, 5 runs: from 20 s (20 atoms, 4×4×4 k-mesh) to 32 s (40 atoms, 6 k-points, cell with vacuum) on 4 vCPUs (AMD EPYC), summing to 2.0 min.", "r²SCAN single point with band energies, 5 runs (cell with vacuum): from 48 s (60 atoms, 16 k-points, bands at 29 k-points) to 2.0 min (100 atoms, 12 k-points, bands at 20 k-points) on 16 vCPUs (AMD EPYC), summing to 7.1 min.", "r²SCAN single point with band energies, 2 runs (20 atoms, bands at 1 k-point): 9 s (30 k-points) and 11 s (36 k-points) on 4 vCPUs (AMD EPYC).", "HSE06 single point with band energies (20 atoms, 30 k-points, bands at 2 k-points): 20 s on 16 vCPUs (AMD EPYC).", "HSE06 single point, 5 runs (cell with vacuum): from 4.0 min (40 atoms, 6 k-points) to 16 min (60 atoms, 4 k-points) on 16 vCPUs (AMD EPYC), summing to 44 min.", "Together these used 27 vCPU-hours.", "These runs were for 5 cuts of its faces together."]}}